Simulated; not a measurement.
{"formula": "CsPbBr3", "space_group": "Pnma", "property": "refractive index and optical absorption", "method": {"name": "r²SCAN+rVV10 by independent particles, moved to HSE06's gap, without excitons, local fields, phonons or spin–orbit coupling", "program": "dft", "known_error": "In our tests on 54 crystals with direct gaps over 1.2 eV, it missed the refractive index measured below the gap by 3% on average, while Abbe numbers were about a quarter too high, and absorption near the edge was often only half the measured."}, "notes": ["If p, d or f levels of Pb form a band edge, spin–orbit coupling mixes them, which can brighten a weak or forbidden transition, though not one that parity forbids, and can shrink the spread between polarisations.", "The onsets share the error of HSE06's gap. In our tests on 56 compounds of Tl, Pb or Bi, HSE06 without spin–orbit coupling missed the measured gap by 0.5 eV on average, and was usually too wide.", "If this is a halide perovskite, its gap with the coupling is far too narrow: in our tests by 0.5 eV with germanium, and in static cubic cells by 1.1 to 2.1 with tin and 1.5 with lead.", "Coordinates of k are in the reciprocal axes of the conventional cell.", "The remaining notes are on the crystal's structure and ground state.", "Without spin–orbit coupling, the gap in r²SCAN+rVV10 of a halide of Tl or Pb is typically about 10% too narrow.", "With spin–orbit coupling a gap in r²SCAN+rVV10 is usually too narrow, so it needn't be nearer the real one than the gap without."], "caution": "Some of these results are doubtful; see the notes after them.", "structure": {"cell": {"a": 9.678, "b": 4.562, "c": 16.691}, "sites": [["Cs", "4c", 0.088, 0.25, 0.171], ["Pb", "4c", 0.3379, 0.25, 0.9375], ["Br", "4c", 0.1969, 0.25, 0.7873], ["Br", "4c", 0.3373, 0.25, 0.5011], ["Br", "4c", 0.4684, 0.25, 0.1151]], "relaxed_in": "r²SCAN+rVV10", "starting_structure": "a calculated one from the Materials Project"}, "values": {"refractive_index_at_long_wavelengths": 2.0, "electronic_permittivity": 3.99, "refractive_index_at_589_nm": 2.07, "refractive_index_at_589_nm_by_polarisation": {"along a": 2.04, "along b": 2.1, "along c": 2.07}, "birefringence_at_long_wavelengths": 0.054, "birefringence_at_589_nm": 0.063, "abbe_number": 18, "onset_of_direct_absorption_at_1_per_μm_eV": 3.86, "onset_above_band_gap_eV": 0.15, "onset_of_direct_absorption_at_10_per_μm_eV": 4.62, "direct_absorption_at_589_nm_per_μm": 0, "efficiency_of_an_ideal_solar_cell_0.5_μm_thick_by_direct_absorption_percent": 0.1}, "ground_state": {"method": "r²SCAN+rVV10", "program": "dft", "energy_above_hull_meV_per_atom": 0, "magnetic_order": "none"}, "notes_on_the_results": {"notes": ["Every transition is moved up by 0.49 eV, which makes the least direct gap 3.83 eV, as in HSE06. The band gap in HSE06 is 3.71 eV, and without phonons nothing is absorbed between the two.", "The transition across r²SCAN+rVV10's least direct gap, at a point near k = (0.38, 0, 0), is weak: its Kane energy 2|p|²/m is 0.36 eV, as a mean over polarisations (0.00 along a, 0.00 along b and 1.1 along c). The first transition at that point whose mean Kane energy is 1 eV or more lies 0.81 eV higher.", "Some polarisation reaches 1 per μm at 3.84 eV, and at 4.15 eV all of them do, a spread of 0.31 eV. By axis, it is first reached at 3.86 eV along a, 4.15 eV along b and 3.84 eV along c.", "Up to 11 eV, the mean ε₂, smoothed, has peaks of 8.5 at 5.7 eV and 3.2 at 9.5 eV.", "Spin–orbit coupling, which is left out, narrows the least direct gap by 0.54 eV, and may move the onsets by as much.", "The remaining notes are on the crystal's structure and ground state.", "Another structure of this formula, a measured one (COD 4510745) in space group Pnma too but with its atoms arranged differently, lies 14 meV per atom above the crystal."]}, "run_times": {"this_property": ["HSE06 single point with band energies (20 atoms, 8 k-points, bands at 7 k-points): 29 s on 32 vCPUs (AMD EPYC).", "r²SCAN+rVV10 single point with independent-particle optics, 2 runs (20 atoms, 30 k-points): 68 s (1 k-point for the optics, 50 empty bands) and 17 min (124 empty bands) on 4 vCPUs (AMD EPYC).", "Together these used 90 vCPU-minutes."]}}